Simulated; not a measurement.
{"formula": "Cu2MgSnS4", "space_group": "I-42m", "property": "band gap", "method": {"name": "HSE06, without phonons or spin–orbit coupling, but for the values that name the coupling", "program": "dft", "known_error": "In our tests on 80 compounds of Cu or Ag, HSE06 missed the measured gap by 0.35 eV on average, and was usually too narrow."}, "notes": ["The change that spin–orbit coupling makes to the gap is from HSE06 made self-consistent with it."], "structure": {"cell": {"a": 5.523, "c": 10.811}, "sites": [["Cu", "4d", 0, 0.5, 0.25], ["Mg", "2a", 0, 0, 0], ["Sn", "2b", 0, 0, 0.5], ["S", "8i", 0.2484, 0.2484, 0.3641]], "relaxed_in": "r²SCAN", "starting_structure": "a calculated one, made by putting other elements into a structure from the Materials Project or the Crystallography Open Database and relaxing it with the learned potential PET-OMat"}, "values": {"band_gap_eV": 1.48, "gap_type": "direct", "valence_top_at": "Γ", "conduction_bottom_at": "Γ", "least_direct_gap_eV": 1.48, "band_gap_with_spin_orbit_eV": 1.47, "least_direct_gap_with_spin_orbit_eV": 1.47}, "measured": ["Measured: band gap 1.6 eV."], "ground_state": {"method": "r²SCAN", "program": "dft", "energy_above_hull_meV_per_atom": 19, "band_gap_eV": 0.62, "band_gap_with_spin_orbit_eV": 0.6, "magnetic_order": "none"}, "run_times": {"this_property": ["HSE06 single point with band energies (8 atoms, 5×5×5 k-mesh, bands at 1 k-point): 85 s on 16 vCPUs (Intel Xeon).", "HSE06 single point (8 atoms, 3×3×3 k-mesh): 7 s on 16 vCPUs (AMD EPYC).", "HSE06+SOC single point (8 atoms, 3×3×3 k-mesh): 30 s on 16 vCPUs (AMD EPYC).", "Together these used 33 vCPU-minutes."]}}